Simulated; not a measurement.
{"material": "amorphous Si₅₁B₃₄Y₁₅ oxynitride with 51% N", "family": "silicate glasses and oxynitrides", "design": {"base": "Si", "second": "B", "second_percent": 34, "third": "Y", "third_percent": 15, "fourth": null, "fourth_percent": 0, "nitrogen": 51}, "nominal_atomic_percent": {"B": 14.18, "N": 29.74, "O": 28.57, "Si": 21.26, "Y": 6.25}, "method": "One cell of this glass, which learned potentials quenched from the melt and DFT then relaxed. One cell's values scatter about the glass's. Springs kept the hot anions from pairing. So fast a quench leaves more disorder than a real glass has, and the composition may really crystallise or unmix. VASP then calculated the cells in r²SCAN+rVV10 at one k-point, without spin. A cell counts as relaxed if no force is over 0.15 eV/Å. A learned potential proposes how the ions follow a strain or a field, and directions in which it slides are pinned. That can leave one cell's modulus a fifth too high. The moduli are Voigt's averages, an upper bound. Neighbours are counted within 1.32 times the cation's usual distance to its three nearest anions, and their means are over the cations. The mean bond length averages each kind of bond's median. The formation energy is from the elements' crystals and molecules, whose runs had their own cutoff and k-meshes, with no correction. The electrons' responses are plain r²SCAN's. The spectrum is of independent electrons on a finer mesh, with the empty bands raised by HSE06's shift. Tauc's line is fitted where α is 30,000 to 200,000 per cm, and no gap is given where it ends well below the cells' lowest transitions. The index is at 633 nm, from ε∞ in a finite field, with that spectrum's dispersion.", "check_against_measurements": {"summary": "Against measurements on dense films and bulk glasses of oxides and oxynitrides, this method's mean error, and its root-mean-square error in a change, were: density 1% low and 5% (45 cases); Young's modulus 18% low and 21% (29 cases); index 1% high and 3% (34 cases); dielectric constant κ 3% low and 37% (76 cases); Tauc gap 13% low and 23% (31 cases, and 1 with no value). Over amorphous materials of all sorts, they were 1% high and 2% for 50 bond lengths, and 1% high and 13% for 53 coordination numbers. No formation energy or thermal conductivity was compared.", "properties": {"density": {"bar": "met", "least_change_taken_as_resolved": "12%"}, "Young's modulus": {"bar": "missed, with an error in a change of 21% (23% among films), against a bar of 11% and 64% for predicting no change", "least_change_taken_as_resolved": "26%"}, "refractive index": {"bar": "missed, with an error in a change of 4.1% among films, against a bar of 3.5% and 19% for predicting no change", "least_change_taken_as_resolved": "7%"}, "dielectric constant κ": {"bar": "missed, with an error in a change of 37% (45% among films), against a bar of 15% and 90% for predicting no change", "least_change_taken_as_resolved": "45%"}, "Tauc gap": {"bar": "missed, with an error in a change of 23%, against a bar of 9% and 39% for predicting no change", "least_change_taken_as_resolved": "26%"}, "mean bond length": {"bar": "missed, with an error in a change of 2.7% among films, against a bar of 2% and 22% for predicting no change", "least_change_taken_as_resolved": "4%"}, "mean coordination number": {"bar": "missed, with an error in a change of 13% (15% among films), against a bar of 10% and 69% for predicting no change", "least_change_taken_as_resolved": "17%"}}}, "caution": "Some of these results are doubtful; see the notes after them.", "atoms_in_the_cell": {"B": 15, "N": 31, "O": 29, "Si": 22, "Y": 6}, "density_g_per_cm3": 3.07, "youngs_modulus_gpa": 149.827, "mean_coordination": 4.0, "mean_bond_length_angstrom": 1.771, "formation_energy_ev_per_atom": -1.954, "static_dielectric_constant": 7.706, "refractive_index": 1.854, "tauc_gap_ev": 4.816, "bulk_modulus_gpa": 105.096, "shear_modulus_gpa": 59.342, "electronic_dielectric_constant": 3.351, "hse06_gap_between_levels_at_gamma_ev": 4.453, "failures": [], "structure_from_the_learned_potential": {"cubic_cell_side_angstrom": 10.599, "positions_angstrom": {"B": [[4.869, 10.58, 6.669], [0.61, 7.563, 5.061], [8.887, 6.911, 4.231], [10.208, 4.592, 7.16], [9.239, 2.183, 0.05], [1.661, 8.258, 8.306], [2.849, 4.761, 0.372], [5.177, 8.624, 8.14], [1.457, 3.078, 7.274], [10.125, 6.435, 2.294], [9.634, 0.123, 7.126], [5.07, 8.657, 3.516], [6.22, 3.084, 2.593], [6.906, 7.469, 5.093], [8.553, 3.315, 5.451]], "N": [[9.136, 9.298, 0.113], [3.687, 2.16, 3.812], [9.088, 8.14, 8.141], [4.334, 7.436, 2.95], [6.609, 8.799, 8.778], [6.433, 10.151, 0.709], [4.34, 9.161, 9.374], [2.586, 2.606, 6.561], [6.888, 4.441, 8.168], [2.768, 3.416, 1.0], [5.694, 7.461, 0.5], [2.913, 4.921, 3.553], [0.89, 8.249, 9.543], [9.45, 5.55, 7.978], [10.306, 10.526, 8.426], [2.286, 0.717, 9.825], [9.908, 5.022, 2.589], [1.469, 7.016, 4.113], [9.288, 7.417, 2.925], [6.189, 1.624, 2.882], [9.891, 6.831, 5.371], [1.891, 5.473, 9.934], [8.321, 10.377, 6.679], [9.287, 3.562, 6.689], [4.13, 0.647, 7.691], [0.334, 6.836, 1.193], [1.027, 4.506, 7.144], [4.834, 10.076, 3.058], [9.118, 2.871, 4.211], [7.432, 7.597, 6.462], [7.534, 6.488, 4.297]], "O": [[5.172, 9.278, 6.862], [0.046, 10.306, 3.797], [4.96, 7.173, 7.926], [4.367, 1.249, 0.809], [2.255, 9.37, 7.838], [9.099, 3.289, 9.501], [0.771, 8.759, 5.753], [1.169, 2.689, 4.304], [7.179, 3.362, 5.537], [3.692, 2.844, 9.176], [3.499, 5.173, 7.629], [6.022, 8.429, 4.493], [5.519, 5.319, 6.026], [5.118, 3.818, 2.34], [2.79, 7.861, 0.73], [5.308, 0.612, 5.504], [5.158, 2.881, 6.904], [10.538, 1.596, 10.544], [8.601, 10.526, 2.294], [1.759, 7.053, 7.657], [8.139, 1.343, 0.007], [8.174, 5.806, 0.237], [7.328, 3.915, 2.499], [3.669, 6.929, 5.502], [2.291, 0.339, 5.131], [0.831, 2.407, 8.263], [10.447, 0.662, 6.094], [9.352, 2.973, 1.288], [3.812, 5.581, 0.873]], "Si": [[3.89, 2.302, 7.629], [5.455, 0.439, 1.735], [3.228, 2.053, 10.559], [6.219, 4.029, 6.686], [0.832, 10.27, 5.202], [9.052, 6.957, 6.914], [2.414, 1.982, 4.95], [8.122, 10.487, 0.728], [8.955, 3.622, 2.729], [4.178, 7.155, 1.237], [1.494, 7.121, 0.068], [3.539, 3.589, 2.744], [3.247, 10.28, 8.794], [8.473, 4.017, 8.192], [4.392, 6.223, 6.733], [7.709, 9.004, 7.463], [5.774, 8.995, 10.272], [4.936, 0.983, 3.986], [3.12, 6.566, 3.979], [0.692, 1.088, 9.22], [9.957, 9.042, 9.286], [2.027, 5.539, 8.163]], "Y": [[7.005, 6.517, 9.183], [10.114, 4.849, 0.206], [0.761, 4.764, 4.393], [10.409, 9.099, 1.977], [7.171, 6.325, 2.094], [8.653, 0.645, 4.372]]}}, "structure_relaxed_by_dft": {"cubic_cell_side_angstrom": 10.615, "positions_angstrom": {"B": [[4.894, 10.608, 6.679], [0.607, 7.564, 5.083], [8.909, 6.895, 4.255], [10.219, 4.601, 7.165], [9.259, 2.192, 0.049], [1.663, 8.275, 8.305], [2.862, 4.769, 0.365], [5.196, 8.64, 8.157], [1.449, 3.089, 7.267], [10.144, 6.44, 2.298], [9.651, 0.123, 7.153], [5.058, 8.669, 3.528], [6.232, 3.096, 2.594], [6.906, 7.468, 5.114], [8.563, 3.318, 5.449]], "N": [[9.168, 9.314, 0.136], [3.699, 2.177, 3.825], [9.109, 8.167, 8.16], [4.3, 7.463, 2.956], [6.627, 8.792, 8.804], [6.449, 10.169, 0.71], [4.357, 9.189, 9.386], [2.589, 2.61, 6.577], [6.883, 4.439, 8.166], [2.793, 3.422, 0.999], [5.692, 7.479, 0.515], [2.911, 4.932, 3.556], [0.894, 8.26, 9.54], [9.464, 5.558, 8.002], [10.321, 10.551, 8.448], [2.294, 0.731, 9.824], [9.939, 5.02, 2.581], [1.455, 7.02, 4.121], [9.31, 7.408, 2.955], [6.183, 1.637, 2.868], [9.912, 6.823, 5.401], [1.902, 5.483, 9.945], [8.334, 10.405, 6.704], [9.287, 3.573, 6.694], [4.146, 0.652, 7.699], [0.33, 6.848, 1.19], [1.021, 4.521, 7.141], [4.845, 10.094, 3.062], [9.138, 2.872, 4.21], [7.464, 7.614, 6.473], [7.542, 6.506, 4.306]], "O": [[5.224, 9.31, 6.881], [0.073, 10.309, 3.807], [4.966, 7.188, 7.925], [4.37, 1.243, 0.802], [2.273, 9.387, 7.841], [9.098, 3.296, 9.515], [0.764, 8.766, 5.768], [1.166, 2.69, 4.333], [7.187, 3.376, 5.532], [3.711, 2.85, 9.19], [3.501, 5.18, 7.635], [6.014, 8.421, 4.497], [5.519, 5.334, 6.025], [5.135, 3.851, 2.367], [2.792, 7.87, 0.716], [5.321, 0.619, 5.505], [5.156, 2.885, 6.892], [10.57, 1.628, 10.548], [8.609, 10.536, 2.322], [1.772, 7.064, 7.66], [8.168, 1.334, 0.018], [8.168, 5.826, 0.235], [7.349, 3.925, 2.492], [3.661, 6.939, 5.509], [2.31, 0.341, 5.14], [0.83, 2.423, 8.264], [10.476, 0.646, 6.109], [9.368, 2.988, 1.281], [3.823, 5.588, 0.881]], "Si": [[3.896, 2.309, 7.639], [5.463, 0.443, 1.73], [3.235, 2.06, 10.573], [6.217, 4.034, 6.678], [0.854, 10.279, 5.223], [9.077, 6.969, 6.948], [2.43, 1.995, 4.968], [8.14, 10.496, 0.746], [8.975, 3.627, 2.728], [4.173, 7.166, 1.242], [1.486, 7.134, 0.064], [3.548, 3.601, 2.748], [3.259, 10.299, 8.804], [8.47, 4.023, 8.201], [4.39, 6.234, 6.74], [7.715, 9.026, 7.482], [5.785, 9.008, 10.292], [4.945, 0.989, 3.986], [3.108, 6.58, 3.985], [0.699, 1.104, 9.224], [9.98, 9.064, 9.315], [2.026, 5.544, 8.172]], "Y": [[6.992, 6.505, 9.19], [10.105, 4.871, 0.196], [0.764, 4.761, 4.401], [10.413, 9.082, 2.017], [7.158, 6.321, 2.104], [8.69, 0.632, 4.391]]}}, "notes_on_the_results": {"known_limit": "Over the 6 cells of amorphous Si₅₁B₃₄Y₁₅ oxynitride with 51% N, 5 of the 85 B atoms have only two neighbours. The learned potential's fast quench often leaves such atoms, so boron's coordination here, and the properties that depend on it, needn't be a real glass's."}, "run_times": ["melt and quench on the learned potential PET-MAD-S 1.6 (with VASP's single points, to correct its pressure), 6 runs (98 to 103 atoms): 3,159 to 7,784 s each on 4 vCPUs (AMD EPYC, Intel Xeon).", "r²SCAN+rVV10 relaxation in VASP, 6 runs (98 to 103 atoms): 177 to 1,131 s each on 16 vCPUs (AMD EPYC, Intel Xeon).", "r²SCAN response to a field in VASP, 4 runs (98 to 103 atoms): 744 to 1,619 s each on 16 vCPUs (AMD EPYC, Intel Xeon).", "r²SCAN+rVV10 force constants in VASP, 4 runs (98 to 103 atoms): 338 to 786 s each on 16 vCPUs (AMD EPYC, Intel Xeon).", "r²SCAN+rVV10 elastic constants in VASP, 6 runs (98 to 103 atoms): 555 to 998 s each on 16 vCPUs (AMD EPYC, Intel Xeon).", "HSE06 levels in VASP, 4 runs (98 to 103 atoms): 126 to 215 s each on 16 vCPUs (AMD EPYC, Intel Xeon).", "r²SCAN optical spectrum in VASP, 4 runs (98 to 103 atoms): 472 to 733 s each on 16 vCPUs (AMD EPYC, Intel Xeon)."]}